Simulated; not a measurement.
{"material": "amorphous Si₁₈Se₃₉S₂₈Te₁₅", "nominal_atomic_percent": {"S": 28.0, "Se": 39.0, "Si": 18.0, "Te": 15.0}, "how_its_cells_were_made": "A learned potential (a NEP) cooled 6 melts of about 100 atoms (starting temperature 1200 K) at 0.7 K/ps, under 0.3 GPa, and another, PET-MAD, annealed them. VASP, in r²SCAN+rVV10 without spin, then relaxed each glass's atoms and volume at 0 K. The melts were cooled under a load, which was chosen to bring six trial glasses near their measured densities. So fast a quench leaves more disorder than a real glass has, and the composition may really crystallise or unmix.", "cell": "Number 1 of 6. One cell's values scatter about the glass's.", "atoms_in_the_cell": {"S": 28, "Se": 39, "Si": 18, "Te": 15}, "structure": {"method": "A learned potential's quench, last relaxed in r²SCAN+rVV10 by our DFT code.", "cubic_cell_side_angstrom": 14.499, "positions_angstrom": {"S": [[11.61, 12.64, 2.64], [6.94, 7.27, 10.1], [9.37, 12.79, 10.12], [6.87, 13.94, 12.43], [9.33, 10.22, 7.44], [5.37, 1.14, 2.99], [3.39, 5.22, 12.82], [11.17, 3.77, 5.52], [11.63, 9.93, 0.97], [6.34, 4.03, 4.54], [8.08, 5.82, 10.92], [0.31, 8.77, 0.05], [4.9, 1.97, 6.55], [3.49, 2.02, 11.21], [2.59, 8.42, 2.8], [1.42, 5.36, 1.24], [7.77, 3.83, 7.64], [6.44, 12.22, 6.69], [4.71, 5.46, 7.4], [4.8, 9.9, 8.98], [7.08, 0.77, 9.19], [9.51, 12.62, 13.66], [5.27, 11.99, 3.26], [8.53, 1.08, 0.82], [7.45, 10.5, 11.42], [8.44, 10.98, 3.97], [11.32, 1.1, 3.82], [8.86, 7.88, 1.45]], "Se": [[9.38, 7.97, 7.39], [13.43, 7.25, 2.72], [1.72, 11.07, 10.73], [5.55, 10.59, 12.63], [7.11, 3.8, 10.78], [0.12, 10.81, 3.07], [5.34, 9.3, 5.37], [14.43, 10.6, 7.77], [12.18, 12.78, 11.74], [1.8, 3.3, 4.44], [10.77, 12.89, 6.24], [14.2, 3.21, 3.35], [0.81, 14.26, 1.49], [11.68, 6.95, 13.7], [2.79, 11.78, 14.09], [9.7, 1.44, 11.95], [7.21, 7.26, 7.87], [6.46, 3.23, 13.0], [0.08, 0.33, 13.86], [14.0, 12.54, 13.13], [8.64, 6.29, 2.99], [13.7, 1.16, 6.53], [0.53, 3.95, 10.18], [4.36, 13.36, 10.21], [12.31, 3.31, 12.74], [14.2, 13.86, 5.03], [3.05, 13.59, 1.02], [1.88, 3.59, 8.29], [0.5, 0.37, 10.1], [3.48, 2.47, 0.33], [11.14, 4.15, 1.86], [8.07, 0.82, 5.46], [2.2, 5.59, 4.78], [11.54, 9.46, 4.68], [10.26, 1.3, 8.32], [4.75, 5.74, 1.79], [11.63, 5.24, 8.8], [2.91, 11.95, 7.08], [1.45, 7.97, 10.03]], "Si": [[6.18, 1.9, 4.8], [9.95, 10.88, 5.5], [12.67, 2.39, 4.87], [3.25, 4.72, 0.38], [2.72, 6.27, 2.65], [11.99, 13.67, 4.46], [4.89, 10.77, 7.03], [3.43, 11.51, 9.27], [12.84, 8.2, 0.69], [9.02, 0.4, 10.03], [8.63, 0.1, 13.52], [4.17, 3.19, 12.77], [12.33, 10.65, 2.87], [8.13, 1.73, 7.57], [8.25, 12.38, 11.95], [6.48, 11.23, 4.8], [0.59, 8.75, 2.18], [5.85, 3.91, 6.61]], "Te": [[12.36, 5.67, 6.39], [13.64, 5.42, 13.0], [12.16, 2.26, 0.59], [6.87, 9.21, 1.55], [5.4, 8.4, 13.88], [2.32, 13.34, 11.82], [0.81, 8.79, 6.14], [0.95, 6.67, 7.91], [4.21, 3.87, 9.44], [13.27, 13.26, 9.4], [6.73, 13.79, 2.23], [13.59, 8.26, 10.92], [12.8, 3.06, 9.28], [12.38, 9.49, 8.7], [8.56, 4.12, 1.67]]}}, "density": {"method": "The volume that VASP's r²SCAN+rVV10 gave after the learned potential's quench.", "known_error": "It was about 4% under the measured density in 32 chalcogenide glasses and films.", "g_per_cm3": 3.48}, "thermal_conductivity": {"method": "Calculated by the harmonic theory of Allen and Feldman, in r²SCAN+rVV10 without spin, by our plane-wave PAW DFT code. That relaxed the cell's atoms again at its volume, to 0.003 eV/Å, and found its force constants by perturbation theory, at 300 eV and Γ. They were interpolated to 4×4×4 wavevectors. The long-ranged forces of the Born charges are left out in this cell, where the filled and empty levels at that k-point, which may be a defect's, lie within 0.5 eV, and the levels there are smeared by 0.05 eV. A mode's diffusivity sums its couplings to the others by the heat flux, and we gave that sum's delta function a Gaussian's standard deviation of 0.51 meV, which is four spacings of the lower half of the modes. The modes have Bose–Einstein statistics, and the structure is frozen at every temperature. Anharmonicity, the long free paths of sound waves, any electrons' heat and a film's interfaces are left out.", "known_error": "It usually reads low, and it failed its check on changes. For about 35 chalcogenide glasses and films at room temperature, it gave a median of about 0.75 of the measured value, and 0.6 to 1.15 for eight in ten. Most bulk selenides read about 0.7, as did Ge₂Sb₂Te₅, the best-measured film, while one laboratory's films and two Te-rich glasses mostly read high. It followed the changes among bulk Ge–Ga–Se glasses, but among like tellurides it did worse than assuming none. Other temperatures are unchecked, and many such glasses soften or crystallise below 600 K.", "cautions": ["Some of these results are doubtful; see the notes after them."], "at_300_k_w_per_m_k": 0.13, "along_x_y_and_z_at_300_k_w_per_m_k": [0.117, 0.138, 0.135], "by_temperature_w_per_m_k": {"100 K": 0.118, "150 K": 0.124, "200 K": 0.127, "250 K": 0.129, "300 K": 0.13, "400 K": 0.131, "500 K": 0.132, "600 K": 0.132}, "notes_on_the_results": {"cautions": ["In this cell, some interpolated modes away from Γ are imaginary, and are left out."]}}, "run_times": ["r²SCAN+rVV10 relaxation, perturbation theory and Allen–Feldman sums in our DFT code (100 atoms): 796 s on 16 vCPUs (AMD EPYC)."]}